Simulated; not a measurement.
{"formula": "NpS2", "space_group": "Fm-3m", "property": "relaxed structure and formation energy", "method": {"name": "r²SCAN", "program": "dft", "known_error": "On compounds of Pa to Cm in our tests, with or without rVV10, it missed over 50 measured formation enthalpies by 0.07 to 0.08 eV per atom and 147 volumes by 2.2% on average."}, "notes": ["A learned potential took the relaxation's first steps, and DFT finished it. No distortion of lower symmetry was looked for, except any that an order of spins or orbitals brings, so the crystal may be unstable against one.", "The values with spin–orbit coupling rest on a further run, with no atom moved and the spins started along c. All the others leave it out. With Pa to Cm we haven't tested the coupling's effect on the formation energy against measurement, and it can differ much between functionals and between programs.", "The hull is built from a list of measured and predicted phases of these elements, in the same method. Most of those were relaxed by a learned potential and then loosely by DFT, which in a few left the potential's cell as it was.", "In our tests the cohesive energies of Th to Cm missed by up to 1 eV per atom.", "The formation energy is relative to α-Np and orthorhombic S₈.", "A partly filled 5f shell has several states in r²SCAN, and a calculation can end in one that is up to 0.1 eV per atom above the lowest, with another gap and another ranking of the magnetic orders.", "The moments on neptunium are the spins alone, without the orbital moment, which opposes the spin and is usually as large or larger. The real moments on neptunium, and their order, may be quite different, or they may vanish.", "Neptunium has no stable isotope, so this crystal is radioactive.", "With spin–orbit coupling a gap in r²SCAN is usually too narrow, so it needn't be nearer the real one than the gap without.", "r²SCAN can choose the wrong magnetic order, or give one to a crystal that really has none."], "structure": {"cell": {"a": 6.493}, "sites": [["Np", "4a", 0, 0, 0], ["S", "8c", 0.25, 0.25, 0.25]], "relaxed_in": "r²SCAN", "before_relaxation": {"source": "a calculated one, made by putting other elements into a structure from the Materials Project or the Crystallography Open Database and relaxing it with the learned potential PET-OMat", "space_group": "Fm-3m", "cell": {"a": 6.44}, "sites": [["Np", "4a", 0, 0, 0], ["S", "8c", 0.25, 0.25, 0.25]]}}, "values": {"formation_energy_eV_per_atom": -1.866, "energy_above_hull_meV_per_atom": 21, "cohesive_energy_eV_per_atom": 5.29, "band_gap_eV": 0.99, "gap_is_direct": true, "least_direct_gap_eV": 0.99, "density_g_per_cm3": 7.31, "volume_Å3_per_atom": 22.82, "magnetic_order": "ferromagnetic", "kind_of_order_is_decided_in_this_method": true, "net_moment_μB_per_formula_unit": 3.0, "formation_energy_with_spin_orbit_eV_per_atom": -1.847, "band_gap_with_spin_orbit_eV": 0.85, "dimensions_of_bonding": 3, "is_polar": false, "nearest_neighbours_Å": {"Np–S": 2.81}, "neighbours": {"Np": "8 S at 2.81 Å [NpS₈ cube]", "S": "4 Np at 2.81 Å"}, "lowest_mixture_of_other_formulas": [{"formula": "Np3S5", "space_group": "Pnma", "share_of_atoms": 0.667, "formation_energy_eV_per_atom": -2.105, "structure_is_from": "the Materials Project"}, {"formula": "NpS3", "space_group": "P2_1/m", "share_of_atoms": 0.333, "formation_energy_eV_per_atom": -1.451, "structure_is_by_analogy": true}], "energy_above_that_mixture_meV_per_atom": 21}, "notes_on_the_results": {"notes": ["Through its 8 S, Np shares edges with 12 Np.", "Another structure of this formula, one from Alexandria in space group Pbcm, lies 4 meV per atom above the crystal, which counts as a tie, and has nearly the same volume.", "The band gap is direct, at L. Both edges of the gap belong to the majority spin. r²SCAN puts the filled 5f levels of neptunium too high and the empty ones too low, so the real gap may be much wider than r²SCAN's."]}, "run_times": {"relaxation_and_ground_state": ["r²SCAN single point, 12 runs: from 2 s (3 atoms, 5×5×5 k-mesh, spin-polarised, light settings) to 44 s (12 atoms, 128 k-points, spin-polarised) on 4 vCPUs, summing to 2.4 min.", "r²SCAN relaxation (3 atoms, 5×5×5 k-mesh, spin-polarised, 6 steps): 8 s on 4 vCPUs (AMD EPYC).", "r²SCAN single point with band energies, 3 runs (3 atoms, spin-polarised): from 6 s (6×6×6 k-mesh, bands at 14 k-points) to 14 s (8×8×8 k-mesh, bands at 18 k-points) on 4 vCPUs (Intel Xeon), summing to 32 s.", "r²SCAN+SOC single point with band energies, 2 runs (3 atoms, 6×6×6 k-mesh): 35 s (bands at 14 k-points) and 91 s (with a search for the band edges over many further k-points) on 4 vCPUs (Intel Xeon).", "Together these used 21 vCPU-minutes."]}}